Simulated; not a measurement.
{"formula": "FeCuZn3", "space_group": "P2_1/m", "property": "electric field gradients and quadrupole couplings", "method": {"name": "r²SCAN", "program": "dft", "known_error": "In our tests on 74 crystals, none a known magnet or with a U, 83 quadrupole couplings lay typically 10% from the measured ones, but small ones can be far off, and in four salts with nearly degenerate d orbitals Fe's Mössbauer splittings were mostly 1.6 to 3 times too large."}, "notes": ["The gradients are for atoms at rest. Vzz is the tensor's principal value of largest size. A coupling is the size of eQVzz/h, for the isotope's tabulated quadrupole moment Q (Stone, IAEA, INDC(NDS)-0833, 2021). A site's number counts its element's sites in the structure's order.", "The gradients are those of the magnetic state, whose order, uneven filling of the orbitals or slight distortion can give a site a gradient or an asymmetry that the structure's symmetry forbids. Where it makes a site's atoms differ, the largest is given. An NQR line leaves out the hyperfine field of that order, which would split it.", "The remaining notes are on the crystal's structure and ground state.", "r²SCAN puts the magnetic metals Cr, Fe and Co too low in energy beside many of their compounds, so one that has been made can seem unstable, most of all where that element is among its competing phases.", "r²SCAN can give a metal moments that are too large, or that the real one lacks, and can choose the wrong order."], "caution": "Some of these results are doubtful; see the notes after them.", "values": {"sites": {"Fe": {"Vzz_1e21_V_per_m2": 4.23, "asymmetry": 0.66}, "Cu": {"Vzz_1e21_V_per_m2": -1.62, "asymmetry": 0.45, "Vzz_axis": "at 55° to its shortest bond (to Zn)", "isotope": "63Cu", "quadrupole_coupling_size_MHz": 8.6, "highest_NQR_line_MHz": 4.44}, "Zn1": {"Vzz_1e21_V_per_m2": 2.81, "asymmetry": 0.04, "isotope": "67Zn", "quadrupole_coupling_size_MHz": 8.29, "highest_NQR_line_MHz": 2.49}, "Zn2": {"Vzz_1e21_V_per_m2": 1.54, "asymmetry": 0.11, "isotope": "67Zn", "quadrupole_coupling_size_MHz": 4.53, "highest_NQR_line_MHz": 1.36}, "Zn3": {"Vzz_1e21_V_per_m2": -0.32, "asymmetry": 0.26, "isotope": "67Zn", "quadrupole_coupling_size_MHz": 0.948, "highest_NQR_line_MHz": 0.281}}}, "structure": {"cell": {"a": 4.656, "b": 4.205, "c": 6.948, "beta": 109.1}, "sites": [["Fe", "2e", 0.034, 0.25, 0.4121], ["Cu", "2e", 0.4358, 0.25, 0.2022], ["Zn", "2e", 0.2424, 0.25, 0.7997], ["Zn", "2e", 0.6379, 0.25, 0.5999], ["Zn", "2e", 0.8405, 0.25, 0.0093]], "relaxed_in": "r²SCAN", "starting_structure": "a calculated one from the Alexandria database"}, "ground_state": {"method": "r²SCAN", "program": "dft", "energy_above_hull_meV_per_atom": 68, "magnetic_order": "antiferromagnetic"}, "notes_on_the_results": {"notes": ["By Löwdin's projections, Cu's d orbitals hold 9.80 electrons, and dxy + dx²−y² − (dxz + dyz)/2 − dz² is 0.00, with z along the axis of Vzz. These counts move charge from anions to cations, so they compare only between sites with like neighbours, and to about 0.03 electron. A positive imbalance makes Vzz more positive, but uneven p orbitals, which aren't counted, often outweigh it.", "At Fe, Zn1, Zn2 and Zn3, a coarser mesh of k-points may change the gradient by up to a quarter, or by 0.04 × 10²¹ V/m² where it is small."]}, "run_times": {"this_property": ["r²SCAN single point with electric field gradients, 2 runs (20 atoms, spin-polarised): 66 s (336 k-points) and 1.9 min (700 k-points) on 16 vCPUs (AMD EPYC).", "r²SCAN single point (20 atoms, 336 k-points, spin-polarised): 82 s on 16 vCPUs (AMD EPYC).", "Together these used 70 vCPU-minutes."]}}